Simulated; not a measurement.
{"formula": "RbTmBr4", "space_group": "C2/c", "property": "electric field gradients and quadrupole couplings", "method": {"name": "r²SCAN+rVV10", "program": "our DFT code", "known_error": "In our tests on 74 crystals, 83 quadrupole couplings of various elements lay typically 10% from the measured ones, and within 25% four times in five, though small ones can be far off."}, "notes": ["The gradients are for atoms at rest. Vzz is the tensor's principal value of largest size. A coupling is the size of eQVzz/h, for the isotope's tabulated quadrupole moment Q (Stone, IAEA, INDC(NDS)-0833, 2021). A site's number counts its element's sites in the structure's order.", "Any hyperfine field from the 4f moments of Tm is left out.", "The remaining notes are on the crystal's structure and ground state.", "Tm is calculated as trivalent, with its 4f electrons held in the core, so their moment and levels are left out. Its PAW file is pslibrary's, regenerated with an added f projector that was set by agreement with VASP.", "Tm's empty 4f level may really lie below the conduction band, and narrow the gap.", "The gap in r²SCAN+rVV10 is usually too narrow, unless a real 4f level lies inside it."], "caution": "Some of these results are doubtful; see the notes after them.", "values": {"sites": {"Rb": {"Vzz_1e21_V_per_m2": 3.52, "asymmetry": 0.85, "isotope": "87Rb", "quadrupole_coupling_size_MHz": 11.4, "highest_NQR_line_MHz": 6.33}, "Tm": {"Vzz_1e21_V_per_m2": null}, "Br1": {"Vzz_1e21_V_per_m2": -8.89, "asymmetry": 0.38, "Vzz_axis": "at 89° to its shortest bond (to Tm)", "isotope": "79Br", "quadrupole_coupling_size_MHz": 66.4, "highest_NQR_line_MHz": 34.0}, "Br2": {"Vzz_1e21_V_per_m2": 8.92, "asymmetry": 0.38, "Vzz_axis": "towards a neighbouring Tm", "isotope": "79Br", "quadrupole_coupling_size_MHz": 66.6, "highest_NQR_line_MHz": 34.1}}}, "structure": {"cell": {"a": 10.546, "b": 15.049, "c": 7.077, "beta": 112.87}, "sites": [["Rb", "4e", 0, 0.2742, 0.25], ["Tm", "4e", 0, 0.9275, 0.25], ["Br", "8f", 0.1545, 0.0643, 0.1702], ["Br", "8f", 0.1764, 0.1935, 0.72]], "relaxed_in": "r²SCAN+rVV10", "starting_structure": "a calculated one from the Alexandria database"}, "ground_state": {"method": "r²SCAN+rVV10", "program": "our DFT code", "energy_above_hull_meV_per_atom": 48, "magnetic_order_without_4f_moments": "none"}, "notes_on_the_results": {"notes": ["In 10²¹ V/m², Vzz comes out as +5.41 (asymmetry 0.32) at Tm. That isn't given as a value, since the 4f electrons are frozen as a round shell, which leaves out their own gradient.", "By Löwdin's projections, Br1's p orbital along the axis of Vzz holds 1.87 electrons, and the two across it 1.78 each on average; Br2's p orbital along the axis of Vzz holds 1.78 electrons, and the two across it 1.88 each on average. These counts move charge from anions to cations, so they compare only between sites with like neighbours, and to about 0.03 electron. In our tests an imbalance of under 0.2 electron followed the gradient poorly.", "Where the asymmetry is near 1, Vzz's sign and axis say little.", "The remaining notes are on the crystal's structure and ground state.", "The crystal's relaxation moved far from the starting structure."]}, "run_times": {"this_property": ["Our DFT code, r²SCAN+rVV10 single point with electric field gradients (12 atoms, 80 k-points): 16 s on 16 vCPUs (Intel Xeon).", "Our DFT code, r²SCAN+rVV10 single point (12 atoms, 80 k-points): 16 s on 16 vCPUs (Intel Xeon).", "Together these used 8.5 vCPU-minutes."]}}